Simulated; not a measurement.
{"title": "Surface group's replacement, on hydroxylated β-Ga₂O₃(010), with 5.8 terminal OH and 5.8 bridging OH per nm²: aniline replaces a surface OH with NHPh, releasing H₂O", "sort": "surface group's replacement", "process": "Steps of this sort occur in a surface's treatment before or during atomic layer deposition. These molecules and this surface are one of many combinations that were calculated for comparison, and need not be a working process.", "equation": "OH* + aniline → NHPh* + H₂O", "notation": "A star marks what is bound to the surface.", "surface": "hydroxylated β-Ga₂O₃(010), with 5.8 terminal OH and 5.8 bridging OH per nm²", "molecules": ["aniline", "H₂O, water"], "series": [{"series": "on several surfaces: aniline replaces a surface OH with NHPh, releasing H₂O", "what_changes": "the surface", "here": "hydroxylated β-Ga₂O₃(010), with 5.8 terminal OH and 5.8 bridging OH per nm²"}, {"series": "on hydroxylated β-Ga₂O₃(010), with 5.8 terminal OH and 5.8 bridging OH per nm²: HY replaces a surface OH with Y, releasing H₂O", "what_changes": "the molecule HY", "here": "aniline"}], "method": {"slab": "The slab was cut from the bulk crystal, with 6 planes, of which the lowest 2 are held. Water was split on it, at places that were sought with the learned potential PET-MAD and ranked in r²SCAN+rVV10. Its back has the same ending, which is held too. The cell has r²SCAN+rVV10's own lattice constants. For this record DFT relaxed all but the 64 held atoms of the slab's 168 (Ga₄₈H₃₂O₈₈), in a periodic cell of 11.59 by 12.21 Å at 104° (1.37 nm²) that is 30 Å high.", "dft": "Plane-wave PAW DFT in our DFT code, with a cutoff of 540 eV (around which the plane waves fade out), the Γ point alone, Gaussian smearing of 0.01 eV and a dipole correction. Each gas is one molecule in a box, at the same cutoff. Structures were converged on r²SCAN+rVV10's own forces, to 0.03 eV/Å unless a doubt says otherwise, by our optimiser, in which a learned potential only chooses the next point. Each energy is then a single point with a search for lower electronic states, magnetic ones included. The values in HSE06-D3(BJ), rev-vdW-DF2, RPBE and ωB97M-V are such single points on r²SCAN+rVV10's structures, and not those methods' own minima or saddles. RPBE has no dispersion term, so can put a state that dispersion binds, as it does a large adsorbed molecule, far too high.", "search": "Paths were searched with the potential PET-MAD (PET-MAD-S 1.6, learned from r²SCAN without spin), with D3(BJ) added. From 8 choices of reacting atoms it relaxed 224 poses with the bonds half made, tried to climb from 32 of them to saddles, and drove the bonds from 20 other starts, and found 40 paths, repeats included. The choices were of these sorts: in place of an OH bonded to one Ga, with the molecule's hydrogen going straight to the OH; in place of an OH bonded to one Ga, with the molecule's proton passed on by an OH bonded to one Ga; at a Ga atom bonded to five O, beside an OH bonded to one Ga, with the molecule's hydrogen going straight to the OH; in place of an OH bonded to one Ga, with the molecule's proton passed on by an OH bonded to two Ga. A second learned potential made 175 further searches for saddles and relaxed 200 poses of the adsorbed gas. 4 of the lowest paths were then tried in DFT. The record gives one that runs downhill from the gas if there is one, and otherwise the lowest, preferring those without side reactions. Each saddle has a negative curvature in DFT, and was followed down on both sides. A lower path, or another reaction altogether, may exist. Any barrier between the gas and the path's start wasn't searched for in DFT.", "zero_point_terms": "They are harmonic, from the vibrations of 12 atoms at and around the reacting bonds, with all the others held. Each is for r²SCAN+rVV10's own states, and needn't suit a method whose value is between others. None is given for a value whose free molecule isn't wholly among those atoms.", "warnings": "The optimiser's points go through the program's interface for dynamics, which can warn of a trajectory's energy whenever the search jumps to an unrelated structure. A real change of electronic state at a given structure shows against its single point, and is then listed as a doubt."}, "known_errors": ["This sort of step hasn't been checked against measurements. Where 17 of our saddles' energies from the gas were set against experiments, mostly for small molecules on silicon and metals, r²SCAN+rVV10 was off by 0.38 eV on average (70% of their mean size), and too low in 16. On the same structures the error was 0.30 eV (55%) in rev-vdW-DF2, 0.28 eV (51%) in RPBE.", "In 97 random steps of this kind, searched with one potential, a second search with twice the tries found a path more than 0.1 eV lower, or one with no barrier, in 16, where barriers averaged 0.9 eV. Three slower ones hadn't ended, and neither search can find a mechanism that wasn't among its routes.", "On our structures, mostly of non-metals, VASP's single points repeated 133 of r²SCAN+rVV10's barriers to 0.008 eV on average (1% of their mean size), and 159 reaction energies to 0.012 eV (1%). A finer k-mesh moved such values by under 0.01 eV on average (under 1%), and by 0.17 eV at most.", "Energies are electronic ones, extrapolated to no smearing, with no zero-point, thermal or entropy terms and no spin–orbit coupling. They hold for this slab and coverage, and the slab's size wasn't varied for this case."], "doubts": ["Some of these results are doubtful; see the notes after them."], "reacting_bonds": {"site_and_mechanism": "in place of an OH bonded to one Ga, with the molecule's hydrogen going straight to the OH", "bonds_to_form": ["H176–O155", "Ga127–N169"], "bonds_to_break": ["N169–H176"], "bonds_free_to_break_or_stay": ["Ga127–O155"]}, "outcome": "One saddle was found on the path. The path's largest rise is from the adsorbed complex to the products apart.", "values": [{"quantity": "barrier", "definition": "The energy of the saddle less that of the adsorbed complex. The path itself starts 0.44 eV above the latter, and no barrier between those two was calculated.", "eV": {"r²SCAN+rVV10": 1.04, "HSE06-D3(BJ)": 1.01, "rev-vdW-DF2": 1.0, "RPBE": 1.06, "ωB97M-V": 1.13}, "agreement": "The slab's 4 methods with dispersion span 0.13 eV, or 12% of r²SCAN+rVV10's value.", "zero_point_term_to_add_eV": {"r²SCAN+rVV10": -0.15}}, {"quantity": "saddle's energy from the gas", "definition": "The energy of the saddle less that of the reactants apart. It's negative where the saddle lies below the gas's level.", "eV": {"r²SCAN+rVV10": -0.31, "HSE06-D3(BJ)": -0.3, "rev-vdW-DF2": -0.16, "RPBE": 0.98, "ωB97M-V": -0.21}, "agreement": "The slab's 4 methods with dispersion agree on the sign, and span 0.15 eV, or 48% of r²SCAN+rVV10's value. RPBE, without dispersion, has the opposite sign to r²SCAN+rVV10."}, {"quantity": "reverse barrier", "definition": "The energy of the saddle less that of the path's end.", "eV": {"r²SCAN+rVV10": 0.07, "HSE06-D3(BJ)": 0.09, "rev-vdW-DF2": 0.05, "RPBE": 0.03, "ωB97M-V": 0.15}, "agreement": "The slab's 4 methods with dispersion span 0.10 eV.", "zero_point_term_to_add_eV": {"r²SCAN+rVV10": -0.09}}, {"quantity": "largest rise", "definition": "Each method's own largest rise from one state to a later one, between the reactants and the products, among the states that it calculated. In r²SCAN+rVV10 it's from the adsorbed complex to the products apart.", "eV": {"r²SCAN+rVV10": 1.57, "HSE06-D3(BJ)": 1.39, "rev-vdW-DF2": 1.36, "RPBE": 1.06, "ωB97M-V": 1.5}, "agreement": "The slab's 4 methods with dispersion span 0.21 eV, or 13% of r²SCAN+rVV10's value.", "zero_point_term_to_add_eV": {"r²SCAN+rVV10": -0.16}}, {"quantity": "adsorption energy", "definition": "The energy of the adsorbed complex less that of the reactants apart. It's negative where the gas binds, before it reacts. Only places near the reacting sites were searched.", "eV": {"r²SCAN+rVV10": -1.35, "HSE06-D3(BJ)": -1.31, "rev-vdW-DF2": -1.17, "RPBE": -0.08, "ωB97M-V": -1.35}, "agreement": "The slab's 4 methods with dispersion agree on the sign, and span 0.18 eV, or 13% of r²SCAN+rVV10's value. RPBE, without dispersion, has the same sign as r²SCAN+rVV10."}, {"quantity": "reaction energy", "definition": "The energy of the products apart less that of the reactants apart. It's negative where the step releases energy. The surface after was relaxed from this path's end, and may not be in its lowest form.", "eV": {"r²SCAN+rVV10": 0.22, "HSE06-D3(BJ)": 0.08, "rev-vdW-DF2": 0.2, "RPBE": 0.6, "ωB97M-V": 0.16}, "agreement": "The slab's 4 methods with dispersion agree on the sign, and span 0.14 eV, or 64% of r²SCAN+rVV10's value. RPBE, without dispersion, has the same sign as r²SCAN+rVV10."}, {"quantity": "reaction energy to the lowest product found", "definition": "The same equation's energy, to the lowest product of a separate search over sites and conformers, which a learned potential proposed and DFT relaxed. No path to that product was calculated. This case's series take this value. Its route or site, before it relaxed: in place of an OH bonded to one Ga, with the molecule's hydrogen going straight to the OH. In it Ga127 is bonded to N169, O107, O129, O135 and O112; N169 is bonded to H177, C170 and Ga127. It's the lower of the two in r²SCAN+rVV10, but in RPBE the product of the plain reaction energy lies lower.", "eV": {"r²SCAN+rVV10": 0.15, "HSE06-D3(BJ)": 0.06, "rev-vdW-DF2": 0.17, "RPBE": 0.79, "ωB97M-V": 0.1}, "agreement": "The slab's 4 methods with dispersion agree on the sign, and span 0.11 eV, or 73% of r²SCAN+rVV10's value. RPBE, without dispersion, has the same sign as r²SCAN+rVV10."}, {"quantity": "reaction energy before anything leaves", "definition": "The energy of the path's end less that of the reactants apart.", "eV": {"r²SCAN+rVV10": -0.38, "HSE06-D3(BJ)": -0.39, "rev-vdW-DF2": -0.21, "RPBE": 0.95, "ωB97M-V": -0.36}, "agreement": "The slab's 4 methods with dispersion agree on the sign, and span 0.18 eV, or 47% of r²SCAN+rVV10's value. RPBE, without dispersion, has the opposite sign to r²SCAN+rVV10."}, {"quantity": "desorption energy of what leaves", "definition": "The energy of the products apart less that of the path's end. It includes the surface's relaxation afterwards, and no barrier to it was searched for.", "eV": {"r²SCAN+rVV10": 0.6, "HSE06-D3(BJ)": 0.46, "rev-vdW-DF2": 0.41, "RPBE": -0.35, "ωB97M-V": 0.52}, "agreement": "The slab's 4 methods with dispersion agree on the sign, and span 0.19 eV, or 32% of r²SCAN+rVV10's value. RPBE, without dispersion, has the opposite sign to r²SCAN+rVV10.", "zero_point_term_to_add_eV": {"r²SCAN+rVV10": -0.1}}], "rate_constants": {"about": "log₁₀ of rates in s⁻¹ over one saddle at one site, by harmonic transition-state theory. Each takes its method's energies, and r²SCAN+rVV10's quantum vibrations of the atoms that the zero-point terms cover, with those under 50 cm⁻¹ raised to that. The spread is that of the methods with dispersion. It isn't the whole error, since tunnelling, other paths, anharmonic motion and the other atoms' entropy are left out. None is given where a barrier is too low for the theory, or from a molecule that the method binds by under 3kT. They haven't been checked against measurements, and aren't rates of growth or etching.", "tables": [{"of": "From the adsorbed complex over the saddle. The molecule can desorb instead, so this doesn't rank gases by how readily they react. The products lie above this saddle, so the whole step can be far slower.", "rates": [{"celsius": 100, "log10_per_second": {"r²SCAN+rVV10": 0.8, "HSE06-D3(BJ)": 1.1, "rev-vdW-DF2": 1.2, "RPBE": null, "ωB97M-V": -0.5}, "spread_in_decades": 1.7}, {"celsius": 200, "log10_per_second": {"r²SCAN+rVV10": 3.4, "HSE06-D3(BJ)": 3.6, "rev-vdW-DF2": 3.7, "RPBE": null, "ωB97M-V": 2.3}, "spread_in_decades": 1.4}, {"celsius": 300, "log10_per_second": {"r²SCAN+rVV10": 5.1, "HSE06-D3(BJ)": 5.3, "rev-vdW-DF2": 5.4, "RPBE": null, "ωB97M-V": 4.2}, "spread_in_decades": 1.2}, {"celsius": 400, "log10_per_second": {"r²SCAN+rVV10": 6.3, "HSE06-D3(BJ)": 6.4, "rev-vdW-DF2": 6.5, "RPBE": null, "ωB97M-V": 5.5}, "spread_in_decades": 1.0}]}, {"of": "Backwards from the path's end over the saddle. The molecule can desorb instead, so this doesn't rank gases by how readily they react.", "rates": [{"celsius": 100, "log10_per_second": {"r²SCAN+rVV10": null, "HSE06-D3(BJ)": null, "rev-vdW-DF2": null, "RPBE": null, "ωB97M-V": 11.6}}, {"celsius": 200, "log10_per_second": {"r²SCAN+rVV10": null, "HSE06-D3(BJ)": null, "rev-vdW-DF2": null, "RPBE": null, "ωB97M-V": 11.8}}, {"celsius": 300, "log10_per_second": {"r²SCAN+rVV10": null, "HSE06-D3(BJ)": null, "rev-vdW-DF2": null, "RPBE": null, "ωB97M-V": 11.9}}, {"celsius": 400, "log10_per_second": {"r²SCAN+rVV10": null, "HSE06-D3(BJ)": null, "rev-vdW-DF2": null, "RPBE": null, "ωB97M-V": 12.0}}]}]}, "states": {"about": "All of these are r²SCAN+rVV10's, unless a key names another method. An atom's number is its place in the cell, and a bonded neighbour is any atom within about 1.3 times the sum of the covalent radii, which at a saddle can be a mere contact. Energies count from the surface before the step, with any arriving gas far away. An imaginary wavenumber is from DFT's curvature along a direction that the optimiser's model gave, so its size is a lower limit. Stiff vibrations are the harmonic ones above 1300 cm⁻¹, of the atoms around the reacting bonds alone. A slab's gap and edges are those of the whole thin slab at its k-points, surface states and underside included, so they aren't the material's own. Where a molecule has no bound empty level, its LUMO is a state of its box. The dipole is the whole cell's, and is positive where its positive end is on top.", "in_order": [{"state": "the surface before the step", "is": "a minimum", "lengths_Å": {"Ga127–O155": 1.86}, "stiff_vibrations_per_cm": [3320, 3829], "bonded_neighbours_Å": {"Ga127": "O155 1.86, O129 1.88, O107 1.88, O135 1.94, O112 2.06", "O155": "H161 0.96, Ga127 1.86"}, "bader_charges_e": {"Ga127": 2.0, "O155": -1.25}, "gap_eV": {"r²SCAN+rVV10": 3.46, "HSE06-D3(BJ)": 4.69}, "band_edges_from_the_vacuum_eV": {"r²SCAN+rVV10": {"highest_filled": -6.92, "lowest_empty": -3.46}, "HSE06-D3(BJ)": {"highest_filled": -7.78, "lowest_empty": -3.09}}, "dipole_e_Å": -0.04}, {"state": "the arriving gas", "is": "a molecule of C₆H₇N", "lengths_Å": {"N169–H176": 1.01}, "stiff_vibrations_per_cm": [1363, 1373, 1653, 3561, 3661], "bonded_neighbours_Å": {"N169": "H177 1.01, H176 1.01, C170 1.39", "H176": "N169 1.01"}, "bader_charges_e": {"N169": -1.15, "H176": 0.39}, "homo_lumo_gap_eV": {"r²SCAN+rVV10": 4.29, "HSE06-D3(BJ)": 5.05}}, {"state": "the adsorbed complex", "is": "a minimum off the path, the lowest that was found with the gas whole, which may lie at another site", "energy_eV": -1.35, "lengths_Å": {"N169–H176": 1.02, "N169–Ga125": 2.14, "H176–Ga125": 2.54}, "stiff_vibrations_per_cm": [1301, 1388, 1654, 3244, 3403, 3497, 3824], "bonded_neighbours_Å": {"Ga125": "O132 1.92, O153 1.93, O105 1.94, O137 2.00, O113 2.12, N169 2.14", "N169": "H176 1.02, H177 1.02, C170 1.43, Ga125 2.14", "H176": "N169 1.02"}, "bader_charges_e": {"Ga125": 2.01, "N169": -1.19, "H176": 0.43, "sum over the atoms from the gas": 0.12}, "gap_eV": {"r²SCAN+rVV10": 3.11, "HSE06-D3(BJ)": 3.94}, "dipole_e_Å": 0.23, "other_bonds_since_the_reactants": "Ga125–N169 formed"}, {"state": "the path's start", "is": "a minimum", "energy_eV": -0.91, "lengths_Å": {"H176–O155": 1.93, "Ga127–N169": 2.31, "N169–H176": 1.02, "Ga127–O155": 1.93}}, {"state": "the saddle", "is": "a saddle", "energy_eV": -0.31, "lengths_Å": {"H176–O155": 1.13, "Ga127–N169": 2.04, "N169–H176": 1.41, "Ga127–O155": 2.2}, "angles_deg": {"N169–H176–O155": 146, "Ga127–O155–H176": 71, "H176–N169–Ga127": 73, "O155–Ga127–N169": 70}, "imaginary_wavenumber_per_cm": 625, "stiff_vibrations_per_cm": [1336, 1422, 1565, 1718, 3236, 3492, 3643], "bonded_neighbours_Å": {"Ga127": "O129 1.91, O135 1.94, O107 1.96, O112 2.01, O155 2.20, N169 2.04", "O155": "H161 0.97, H176 1.13, Ga127 2.20", "N169": "H177 1.02, C170 1.40, Ga127 2.04", "H176": "O155 1.13"}, "bader_charges_e": {"Ga127": 1.99, "O155": -1.26, "N169": -1.28, "H176": 0.59}, "gap_eV": {"r²SCAN+rVV10": 2.03, "HSE06-D3(BJ)": 2.82}, "dipole_e_Å": -0.03}, {"state": "the path's end", "is": "a minimum", "energy_eV": -0.38, "lengths_Å": {"H176–O155": 0.98, "Ga127–N169": 1.95, "N169–H176": 1.94, "Ga127–O155": 2.35}, "stiff_vibrations_per_cm": [1354, 1441, 1592, 3262, 3324, 3383, 3507], "bonded_neighbours_Å": {"Ga127": "O129 1.93, O135 1.95, O107 1.98, O112 2.01, O155 2.35, N169 1.95", "O155": "H176 0.98, H161 0.99, Ga127 2.35", "N169": "H177 1.01, C170 1.38, Ga127 1.95", "H176": "O155 0.98"}, "bader_charges_e": {"Ga127": 1.98, "O155": -1.27, "N169": -1.3, "H176": 0.62}, "gap_eV": {"r²SCAN+rVV10": 1.57, "HSE06-D3(BJ)": 2.35}, "dipole_e_Å": -0.1}, {"state": "the surface after the step", "is": "a minimum", "lengths_Å": {"Ga127–N169": 1.92}, "stiff_vibrations_per_cm": [1324, 1386, 3240, 3487], "bonded_neighbours_Å": {"Ga127": "O107 1.88, O129 1.89, O135 1.96, O112 2.06, N169 1.92", "N169": "H177 1.02, C170 1.40, Ga127 1.92"}, "bader_charges_e": {"Ga127": 1.95, "N169": -1.31}, "gap_eV": {"r²SCAN+rVV10": 1.94, "HSE06-D3(BJ)": 2.75}, "band_edges_from_the_vacuum_eV": {"r²SCAN+rVV10": {"highest_filled": -5.38, "lowest_empty": -3.45}, "HSE06-D3(BJ)": {"highest_filled": -5.82, "lowest_empty": -3.08}}, "dipole_e_Å": -0.04}, {"state": "the leaving gas", "is": "a molecule of H₂O", "lengths_Å": {"H176–O155": 0.96}, "stiff_vibrations_per_cm": [1642, 3811, 3913], "bonded_neighbours_Å": {"O155": "H176 0.96, H161 0.96", "H176": "O155 0.96"}, "bader_charges_e": {"O155": -1.13, "H176": 0.57}, "homo_lumo_gap_eV": {"r²SCAN+rVV10": 7.22, "HSE06-D3(BJ)": 7.97}}]}, "structures": {"about": "Positions in Å of the reacting groups and the atoms that hold them, with the vacuum along +z. The slab is periodic in its plane, so two bonded atoms may be printed a cell apart. The minima and saddles are r²SCAN+rVV10's.", "the path's start": "O107 4.42 7.83 14.06; O112 7.05 7.95 14.19; Ga127 5.54 7.85 15.65; O129 5.80 9.73 15.56; O135 5.83 5.92 15.66; O155 4.06 7.65 16.87; H161 3.43 8.38 16.75; N169 6.55 8.07 17.71; C170 7.46 7.37 18.55; C171 8.42 8.06 19.28; C172 9.32 7.36 20.08; C173 9.25 5.98 20.18; C174 8.27 5.29 19.47; C175 7.38 5.98 18.65; H176 5.58 7.95 18.03; H177 6.73 9.07 17.72; H178 8.47 9.14 19.21; H179 10.07 7.91 20.63; H180 9.94 5.44 20.81; H181 8.18 4.21 19.55; H182 6.62 5.44 18.09", "the saddle": "O107 4.46 7.81 14.12; O112 7.07 7.95 14.17; Ga127 5.70 7.84 15.64; O129 5.80 9.74 15.51; O135 5.79 5.90 15.64; O155 4.01 7.69 17.04; H161 3.44 8.47 16.98; N169 6.36 8.03 17.56; C170 7.23 7.34 18.40; C171 8.15 8.05 19.20; C172 9.03 7.38 20.04; C173 9.02 6.00 20.12; C174 8.10 5.29 19.36; C175 7.22 5.94 18.51; H176 4.96 7.87 17.63; H177 6.52 9.03 17.65; H178 8.16 9.13 19.14; H179 9.73 7.96 20.63; H180 9.71 5.48 20.78; H181 8.05 4.20 19.44; H182 6.50 5.36 17.94", "the path's end": "O107 4.47 7.81 14.15; O112 7.08 7.95 14.17; Ga127 5.74 7.84 15.67; O129 5.80 9.75 15.50; O135 5.76 5.89 15.65; O155 3.82 7.80 17.01; H161 3.30 8.61 16.78; N169 6.42 8.03 17.49; C170 7.26 7.34 18.35; C171 8.13 8.05 19.19; C172 8.98 7.39 20.07; C173 8.99 6.00 20.14; C174 8.11 5.29 19.33; C175 7.26 5.94 18.45; H176 4.49 8.01 17.69; H177 6.59 9.03 17.59; H178 8.13 9.13 19.15; H179 9.65 7.97 20.70; H180 9.66 5.49 20.83; H181 8.07 4.20 19.40; H182 6.58 5.35 17.85"}, "notes_on_the_results": {"doubts": ["The path's start lies 0.44 eV above the adsorbed complex. No path up to it was converged, so a higher saddle may lie there. Or a much easier way may start from that complex.", "In the adsorbed complex, from which the barrier counts, the gas is bonded to Ga125 and not to the reacting site. It binds there by 1.35 eV in r²SCAN+rVV10, so much of that value may be its release, and not the reaction's own barrier."]}, "run_times": ["search for the step's paths with the learned potential PET-MAD and D3(BJ) (182 atoms): 5,246 s on 16 vCPUs (Intel Xeon).", "first guesses at the step's saddles with the learned potential PET-MAD and D3(BJ) (182 atoms): 537 s on 16 vCPUs (Intel Xeon).", "searches for saddles and their ends with a learned potential, and not DFT, 3 runs (182 atoms): 25 to 368 s each on one shared H100.", "turning groups about their bonds, with no energies: 4 s on 4 vCPUs (AMD EPYC).", "relaxations with a learned potential, and not DFT, 2 runs (179 to 182 atoms): 68 to 72 s each on one shared H100.", "checks of the proposed structures with the learned potential PET-MAD and D3(BJ), 2 runs (182 atoms): 47 to 531 s each on 8 vCPUs (AMD EPYC).", "r²SCAN+rVV10 relaxation in our DFT code, with the learned potential PET-MAD choosing the steps, 11 runs (168 to 182 atoms): 45 to 551 s each on 16 vCPUs (AMD EPYC, Intel Xeon).", "r²SCAN+rVV10 single point in our DFT code, with a search for lower electronic states, 14 runs (168 to 182 atoms): 86 to 408 s each on 16 vCPUs (AMD EPYC, AMD EPYC 9755, Intel Xeon, Intel Xeon 6975P-C).", "r²SCAN+rVV10 relaxation of a molecule in our DFT code, with the learned potential PET-MAD choosing the steps, 2 runs (3 to 14 atoms): 38 s each on 8 vCPUs (AMD EPYC, Intel Xeon).", "r²SCAN+rVV10 single point of a molecule in our DFT code, with a search for lower electronic states, 2 runs (3 to 14 atoms): 29 to 66 s each on 8 vCPUs (AMD EPYC, AMD EPYC 9755).", "r²SCAN+rVV10 search for saddles and their ends in our DFT code, with the learned potential PET-MAD choosing the steps (182 atoms): 2,125 s on 16 vCPUs (Intel Xeon).", "search for the lowest product with the learned potential PET-MAD and D3(BJ) (182 atoms): 1,177 s on 16 vCPUs (AMD EPYC).", "rev-vdW-DF2 single point in our DFT code, with a search for lower electronic states, 2 runs (168 to 179 atoms): 69 to 84 s each on 16 vCPUs (AMD EPYC).", "RPBE single point in our DFT code, with a search for lower electronic states, 2 runs (168 to 179 atoms): 55 to 78 s each on 16 vCPUs (AMD EPYC).", "HSE06-D3(BJ) single point in our DFT code, with a search for lower electronic states (179 atoms): 494 s on 16 vCPUs (AMD EPYC).", "ωB97M-V single point in our DFT code, with a search for lower electronic states (179 atoms): 2,230 s on 16 vCPUs (Intel Xeon).", "rev-vdW-DF2 single point of a molecule in our DFT code, with a search for lower electronic states, 2 runs (3 to 14 atoms): 22 to 34 s each on 8 vCPUs (AMD EPYC, AMD EPYC 9755).", "RPBE single point of a molecule in our DFT code, with a search for lower electronic states, 2 runs (3 to 14 atoms): 11 to 19 s each on 8 vCPUs (AMD EPYC, AMD EPYC 9755).", "HSE06-D3(BJ) single point of a molecule in our DFT code, with a search for lower electronic states, 2 runs (3 to 14 atoms): 20 to 44 s each on 8 vCPUs (AMD EPYC, AMD EPYC 9755).", "ωB97M-V single point of a molecule in our DFT code, with a search for lower electronic states, 2 runs (3 to 14 atoms): 96 to 121 s each on 8 vCPUs (AMD EPYC, AMD EPYC 9755).", "HSE06-D3(BJ) single point in our DFT code, with a search for lower electronic states (168 atoms): 19 s on one H200.", "ωB97M-V single point in our DFT code, with a search for lower electronic states (168 atoms): 32 s on one H200.", "rev-vdW-DF2 single points on 4 structures in our DFT code, with a search for lower electronic states (182 atoms): 437 s on 16 vCPUs (Intel Xeon).", "RPBE single points on 4 structures in our DFT code, with a search for lower electronic states (182 atoms): 270 s on 16 vCPUs (AMD EPYC).", "HSE06-D3(BJ) single points on 4 structures in our DFT code, with a search for lower electronic states (182 atoms): 2,516 s on 16 vCPUs (Intel Xeon).", "ωB97M-V single points on 4 structures in our DFT code, with a search for lower electronic states (182 atoms): 5,197 s on 16 vCPUs (AMD EPYC).", "r²SCAN+rVV10 force constants by finite differences in our DFT code, 5 runs (168 to 182 atoms): 636 to 1,515 s each on 16 vCPUs (AMD EPYC, Intel Xeon).", "r²SCAN+rVV10 force constants by finite differences in our DFT code, 2 runs (3 to 14 atoms): 84 to 127 s each on 8 vCPUs (AMD EPYC, AMD EPYC 9755)."]}